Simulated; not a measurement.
{"formula": "KLiTlCl3", "space_group": "P2_1/m", "property": "band gap", "method": {"name": "HSE06, without phonons or spin–orbit coupling, but for the values that name the coupling", "program": "dft", "known_error": "In our tests on ten halides of Tl or Pb, HSE06 without spin–orbit coupling missed the measured gap by 0.3 eV on average, either way."}, "notes": ["HSE06's band edges were sought on its k-mesh, at points where the ground state's bands lie at or near their edges, and where its own levels pointed to a narrower gap. So a place that symmetry doesn't fix is usually taken from those bands, and is only rough.", "The change that spin–orbit coupling makes to the gap is from HSE06 made self-consistent with it.", "In our tests on five halides of Tl or Pb, HSE06's gap with the coupling was 0.4 to 1.0 eV narrower than the measured one.", "Coordinates of k are in the reciprocal axes of the conventional cell."], "structure": {"cell": {"a": 9.148, "b": 4.072, "c": 9.384, "beta": 92.26}, "sites": [["K", "2e", 0.1796, 0.25, 0.1402], ["Li", "2e", 0.5875, 0.25, 0.0955], ["Tl", "2e", 0.1983, 0.25, 0.6143], ["Cl", "2e", 0.5302, 0.25, 0.8444], ["Cl", "2e", 0.8381, 0.25, 0.118], ["Cl", "2e", 0.8806, 0.25, 0.6251]], "relaxed_in": "r²SCAN+rVV10", "starting_structure": "a calculated one from the Alexandria database"}, "values": {"band_gap_eV": 4.77, "gap_type": "indirect, but nearly direct", "valence_top_at": "near k = (0.02, 0.14, −0.11)", "conduction_bottom_at": "zone-boundary point k = (0.5, 0.5, 0)", "least_direct_gap_eV": 4.79, "least_direct_gap_at": "zone-boundary point k = (0.5, 0, −0.5)", "band_gap_with_spin_orbit_eV": 4.55, "gap_type_with_spin_orbit": "indirect", "least_direct_gap_with_spin_orbit_eV": 4.63}, "ground_state": {"method": "r²SCAN+rVV10", "program": "dft", "energy_above_hull_meV_per_atom": 47, "band_gap_eV": 4.17, "band_gap_with_spin_orbit_eV": 3.97, "magnetic_order": "none"}, "run_times": {"this_property": ["HSE06 single point with band energies, 2 runs (12 atoms): 9 s (12 k-points, bands at 3 k-points) and 13 s (18 k-points, bands at 9 k-points) on 16 vCPUs (Intel Xeon).", "HSE06+SOC single point with band energies (12 atoms, 12 k-points, bands at 3 k-points): 85 s on 16 vCPUs (Intel Xeon).", "Together these used 29 vCPU-minutes."]}}